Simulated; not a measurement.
{"formula": "SnO", "space_group": "Pmn2_1", "property": "band gap", "method": {"name": "HSE06, without phonons or spin–orbit coupling, but for the values that name the coupling", "program": "dft", "known_error": "In our tests on 31 oxides and halides of Zn, Cd, Ga, In, Ge, Sn or Sb, HSE06's gap was nearly always narrower than the measured one, by 0.55 eV on average."}, "notes": ["HSE06's band edges were sought on its k-mesh, at points where the ground state's bands lie at or near their edges, and where its own levels pointed to a narrower gap. So a place that symmetry doesn't fix is usually taken from those bands, and is only rough.", "The change that spin–orbit coupling makes to the gap is from HSE06 made self-consistent with it.", "Coordinates of k are in the reciprocal axes of the conventional cell.", "The remaining notes are on the crystal's structure and ground state.", "A real form can lie above another if it is made at high pressure or temperature. DFT can also misrank two forms, as r²SCAN puts rutile above anatase, and hcp Co above bcc."], "caution": "The crystal's structure or ground state is in some doubt; see the notes after the results.", "values": {"band_gap_eV": 2.08, "gap_type": "indirect", "valence_top_at": "Γ", "conduction_bottom_at": "near k = (0.39, 0.5, 0.01)", "least_direct_gap_eV": 2.77, "least_direct_gap_at": "near k = (0.39, 0.5, 0.01)", "band_gap_with_spin_orbit_eV": 2.0, "least_direct_gap_with_spin_orbit_eV": 2.69}, "measured": ["Measured on SnO (P4/nmm): band gap 0.7 eV (indirect, approximate).", "Measured on SnO (P4/nmm): band gap 0.7 eV.", "Measured on SnO (P4/nmm): smallest direct gap 2.5 eV.", "Measured on SnO (P4/nmm): smallest direct gap 2.27 eV."], "structure": {"cell": {"a": 3.303, "b": 5.757, "c": 4}, "sites": [["Sn", "2a", 0, 0.2295, 0], ["O", "2a", 0, 0.8935, 0.2154]], "relaxed_in": "r²SCAN+rVV10", "starting_structure": "a calculated one from the Materials Project"}, "ground_state": {"method": "r²SCAN+rVV10", "program": "dft", "energy_above_hull_meV_per_atom": 130, "band_gap_eV": 1.66, "band_gap_with_spin_orbit_eV": 1.59, "magnetic_order": "none"}, "notes_on_the_results": {"notes": ["The remaining notes are on the crystal's structure and ground state.", "Another structure of this formula, a measured one (COD 1100021) in space group P4/nmm, lies 91 meV per atom below the crystal."]}, "run_times": {"this_property": ["HSE06 single point with band energies, 2 runs (4 atoms): 7 s (75 k-points, bands at 1 k-point) and 16 s (120 k-points, bands at 5 k-points) on 16 vCPUs.", "HSE06+SOC single point with band energies (4 atoms, 75 k-points, bands at 1 k-point): 88 s on 16 vCPUs (Intel Xeon).", "Together these used 30 vCPU-minutes."]}}